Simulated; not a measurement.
{"formula": "C11H19NO6", "space_group": "P-1", "property": "Bader charges", "method": {"name": "r²SCAN+rVV10, with Bader's analysis of the density", "program": "our DFT code", "known_error": "In our tests on over 100 crystals, our DFT code's and VASP's mean charges of an element differed by 0.01 e in the median, and by about 0.3 e at most, in perchlorates, where our DFT code's match a calculation with all the electrons."}, "notes": ["Sites are numbered by element in the order of the structure's list, and are given only where an element's atoms differ by 0.05 e or more.", "A Bader charge is not an oxidation state: in a salt it's usually smaller, and in an alloy it also counts how the atoms share the space.", "Our own script averages the atoms' charges, and gives any maximum of the density on a bond between two like atoms of a non-metal or metalloid to those atoms.", "The remaining notes are on the crystal's structure and ground state.", "In a crystal of molecules, the gap in r²SCAN+rVV10 was typically 35 to 45% narrower than by G₀W₀ in our tests."], "structure": {"cell": {"a": 7.445, "b": 8.403, "c": 9.484, "alpha": 91.47, "beta": 94.13, "gamma": 96.94}, "sites": [["C", "2i", 0.1241, 0.1499, 0.3057], ["C", "2i", 0.1764, 0.3253, 0.8063], ["C", "2i", 0.2004, 0.0111, 0.3772], ["C", "2i", 0.213, 0.1531, 0.8221], ["C", "2i", 0.2224, 0.6006, 0.9253], ["C", "2i", 0.2275, 0.5732, 0.6638], ["C", "2i", 0.2515, 0.4254, 0.9398], ["C", "2i", 0.253, 0.3949, 0.6731], ["C", "2i", 0.2808, 0.7013, 0.0608], ["C", "2i", 0.2998, 0.6398, 0.5306], ["C", "2i", 0.3101, 0.67, 0.7958], ["H", "2i", -0.0064, 0.1647, 0.3464], ["H", "2i", 0.028, 0.3237, 0.7979], ["H", "2i", 0.0755, 0.6076, 0.9084], ["H", "2i", 0.0808, 0.5794, 0.6525], ["H", "2i", 0.1019, 0.1282, 0.1914], ["H", "2i", 0.1082, 0.8998, 0.3592], ["H", "2i", 0.1901, 0.3757, 0.0323], ["H", "2i", 0.1873, 0.3284, 0.5792], ["H", "2i", 0.2046, -0.013, 0.9612], ["H", "2i", 0.215, 0.2614, 0.3271], ["H", "2i", 0.2261, 0.0341, 0.4911], ["H", "2i", 0.2663, 0.6102, 0.3245], ["H", "2i", 0.2906, 0.7961, 0.7867], ["H", "2i", 0.3544, 0.9435, 0.213], ["H", "2i", 0.397, 0.4174, 0.9557], ["H", "2i", 0.3975, 0.3816, 0.6761], ["H", "2i", 0.4298, 0.8927, 0.3734], ["H", "2i", 0.4567, 0.6629, 0.8079], ["H", "2i", 0.4668, 0.084, 0.3338], ["O", "2i", 0.1643, 0.0952, 0.9435], ["O", "2i", 0.2145, 0.5694, 0.415], ["O", "2i", 0.2797, 0.076, 0.733], ["O", "2i", 0.2865, 0.8521, 0.055], ["O", "2i", 0.3173, 0.6297, 0.1721], ["O", "2i", 0.4249, 0.7494, 0.5285], ["N", "2i", 0.3749, 0.9826, 0.32]], "relaxed_in": "r²SCAN+rVV10", "starting_structure": "a measured one from the Crystallography Open Database"}, "values": {"mean_charges_e": {"C": 0.49, "H": 0.18, "O": -1.27, "N": -1.15}, "charges_of_unlike_sites_e": {"C1": -0.03, "C2": 0.03, "C3": 0.3, "C4": 1.66, "C5": 0.02, "C6": 0.03, "C7": 0.03, "C8": 0.02, "C9": 1.71, "C10": 1.64, "C11": 0.01, "H1": 0.02, "H2": 0.03, "H3": 0.02, "H4": 0.05, "H5": 0.05, "H6": 0.03, "H7": 0.03, "H8": 0.02, "H9": 0.66, "H10": 0.03, "H11": 0.08, "H12": 0.67, "H13": 0.05, "H14": 0.53, "H15": 0.02, "H16": 0.04, "H17": 0.49, "H18": 0.01, "H19": 0.49, "O1": -1.24, "O2": -1.25, "O3": -1.26, "O4": -1.28, "O5": -1.3, "O6": -1.27}, "mean_basin_volumes_Å3": {"C": 7.1, "H": 5.2, "O": 16.9, "N": 12.3}}, "ground_state": {"method": "r²SCAN+rVV10", "program": "our DFT code", "energy_above_hull_meV_per_atom": 96, "magnetic_order": "none"}, "run_times": {"this_property": ["Our DFT code, r²SCAN+rVV10 single point with Bader charges (74 atoms, 72 k-points): 21 s on 16 vCPUs (AMD EPYC)."]}}